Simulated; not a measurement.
{"formula": "Ag6Zn12Al", "space_group": "R-3", "property": "optical response and colour of a metal", "method": {"name": "r²SCAN", "program": "dft", "known_error": "In our tests on 21 metals, its reflectance near 633 nm missed the measured one by 4 percentage points in the median, but by 19 to 28 in copper, TiN and AuAl₂, and in an earlier test by 38 in VN."}, "notes": ["The spectrum is that of independent particles, without local fields or spin–orbit coupling. The free electrons' damping isn't calculated, but taken as 0.1 eV. The transitions between bands are smeared by 0.1 eV, and their lifetimes, which would smooth peaks and dips, are left out.", "A reflectance is a flat surface's at normal incidence, and the colour is that of its mirror reflection in daylight. They and ε are means over polarisations. The film is free-standing and has that mean ε, and the sunlight is AM1.5G. The sphere is far smaller than the wavelength, and a value for a range is a mean over photon energy.", "r²SCAN puts the filled d bands of Ag too high, so any transitions from them begin too low, in a true metal by some tenths of an eV.", "The lowest plasmon is taken as the first energy at which ε₁ rises through zero with an ε₂ under 2, or under 5 if that zero is sharp. The strongest peak of energy loss can lie far higher. Over 8 eV ε₁ often grazes zero, so the plasmon can be many eV wide, and another zero could have counted. Its energy hasn't been tested against measurement."], "structure": {"cell": {"a": 9.501, "c": 11.282}, "sites": [["Ag", "18f", 0.0227, 0.4291, 0.7096], ["Zn", "18f", 0.0469, 0.1817, 0.8061], ["Zn", "18f", 0.0583, 0.8569, 0.4106], ["Al", "3a", 0, 0, 0]], "relaxed_in": "r²SCAN", "starting_structure": "a calculated one from the Alexandria database"}, "values": {"unscreened_plasma_energy_of_free_electrons_eV": 4.49, "least_unscreened_plasma_energy_over_polarisations_eV": 4.42, "polarisation_of_plasmon_and_onset": "none, as they are those of the mean ε", "lowest_plasmon_eV": 10.69, "interband_onset_eV": null, "reflectance_percent": {"450 nm": 75, "550 nm": 76, "633 nm": 77, "650 nm": 77}, "permittivity_at_633_nm": {"ε1": -25, "ε2": 32}, "interband_ε2": {"0.5 eV": 101, "0.75 eV": 101, "1 eV": 71, "1.25 eV": 61, "1.5 eV": 53, "2 eV": 30, "3 eV": 11, "5 eV": 2.6}, "plasmonic_quality_−ε1/ε2_at_633_nm": 0.8, "colour_CIELAB": {"L*": 90, "a*": 0, "b*": 1, "C*": 1}, "sunlight_absorbed_by_an_opaque_piece_percent": 25, "daylight_through_a_10_nm_film_percent": 14, "width_of_hyperbolic_range_eV": 0.0, "absorption_of_a_small_sphere_in_water_um2_per_um3": {"400 to 700 nm": 8.7, "700 to 1350 nm": 2.4}, "mean_interband_ε2_from_800_to_2500_nm": 76}, "ground_state": {"method": "r²SCAN", "program": "dft", "energy_above_hull_meV_per_atom": 40, "magnetic_order": "none"}, "notes_on_the_results": {"notes": ["The free electrons' plasma energy is 4.49 eV (4.4 across c and 4.6 along c). With the transitions between bands, the lowest plasmon lies at 10.69 eV, where the mean ε₁ rises through zero and ε₂, with the free electrons' part, is 1.4.", "The mean ε₂ of the transitions between bands is already over 1 at 0.3 eV, the lowest energy that is looked at, so no onset is given. A clear window, in which it stays under 1 just above the plasmon, is looked for only where the plasmon lies under 5 eV.", "At 633 nm, depending on the polarisation, it reflects 74% across c and 81% along c, a contrast of 7 points.", "The absorption of a small sphere of it in water has no strong, clear peak between 0.5 and 5 eV, but rises to 187 μm² per μm³ by 5 eV. The sphere's plasmon needs ε₁ near −3.5 and a small ε₂.", "From 0.54 eV to 0.64 eV, ε₁ is negative for one polarisation and positive for another. But to count as hyperbolic it has to be larger in size than ε₂ in both, and no such range is 0.05 eV wide. Within that stretch it comes nearest at 0.59 eV, where ε is −6.9 + 109i across c and 2.7 + 132i along c."]}, "run_times": {"this_property": ["r²SCAN single point with independent-particle optics (19 atoms, 250 k-points, 222 bands, k·p interpolation between the k-points): 2.2 min on 16 vCPUs (Intel Xeon)."]}}